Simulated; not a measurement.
{"formula": "In2HfO5", "space_group": "Pnma", "property": "refractive index and optical absorption", "method": {"name": "r²SCAN by independent particles, moved to HSE06's gap, without excitons, local fields, phonons or spin–orbit coupling", "program": "dft", "known_error": "In our tests on 54 crystals with direct gaps over 1.2 eV, it missed the refractive index measured below the gap by 3% on average, while Abbe numbers were about a quarter too high, and absorption near the edge was often only half the measured."}, "notes": ["The onsets share the error of HSE06's gap. In our tests on 31 oxides and halides of Zn, Cd, Ga, In, Ge, Sn or Sb, HSE06's gap was nearly always narrower than the measured one, by 0.55 eV on average.", "The remaining notes are on the crystal's structure and ground state.", "The gap of an oxide of Zn, Cd, In or tetravalent Sn in r²SCAN is often half the real one."], "values": {"refractive_index_at_long_wavelengths": 2.05, "electronic_permittivity": 4.19, "refractive_index_at_589_nm": 2.1, "refractive_index_at_589_nm_by_polarisation": {"along a": 2.08, "along b": 2.14, "along c": 2.09}, "birefringence_at_long_wavelengths": 0.063, "birefringence_at_589_nm": 0.058, "abbe_number": 25, "onset_of_direct_absorption_at_1_per_μm_eV": 3.31, "onset_above_band_gap_eV": 0.19, "onset_of_direct_absorption_at_10_per_μm_eV": 4.34, "direct_absorption_at_589_nm_per_μm": 0, "efficiency_of_an_ideal_solar_cell_0.5_μm_thick_by_direct_absorption_percent": 2.0}, "structure": {"cell": {"a": 7.367, "b": 3.629, "c": 15.323}, "sites": [["In", "4c", 0.0967, 0.25, 0.0859], ["In", "4c", 0.1698, 0.25, 0.7408], ["Hf", "4c", 0.1123, 0.25, 0.4231], ["O", "4c", 0.2643, 0.25, 0.3173], ["O", "4c", 0.3576, 0.25, 0.5012], ["O", "4c", 0.3711, 0.25, 0.15], ["O", "4c", 0.408, 0.25, 0.9668], ["O", "4c", 0.4316, 0.25, 0.6787]], "relaxed_in": "r²SCAN", "starting_structure": "a calculated one from the Alexandria database"}, "ground_state": {"method": "r²SCAN", "program": "dft", "energy_above_hull_meV_per_atom": 109, "magnetic_order": "none"}, "notes_on_the_results": {"notes": ["Every transition is moved up by 0.90 eV, which makes the least direct gap 3.17 eV, as in HSE06. The band gap in HSE06 is 3.12 eV, and without phonons nothing is absorbed between the two.", "The transition across r²SCAN's least direct gap, at Γ, is weak: its Kane energy 2|p|²/m is 0.55 eV, as a mean over polarisations (0.00 along a, 0.00 along b and 1.6 along c). That is summed over the 3 transitions within about 0.03 eV of the lowest. The first transition at that point whose mean Kane energy is 1 eV or more lies 0.07 eV higher.", "Some polarisation reaches 1 per μm at 3.25 eV, and at 3.93 eV all of them do, a spread of 0.67 eV. By axis, it is first reached at 3.25 eV along a, 3.93 eV along b and 3.26 eV along c.", "Up to 10 eV, the mean ε₂, smoothed by 0.1 eV, has a peak of 5.0 at 8.2 eV.", "Sunlight (AM1.5G) offers 1.3 mA/cm² above the band gap of 3.12 eV, of which a film 500 nm thick on a mirror, with no reflection at its front, absorbs 0.8. With only the radiative loss of a perfect absorber with that gap, a film's efficiency would be 2.0%."]}, "run_times": {"this_property": ["HSE06 single point with band energies (32 atoms, 30 k-points, bands at 10 k-points): 80 s on 16 vCPUs (AMD EPYC).", "r²SCAN single point with independent-particle optics (32 atoms, 40 k-points, 275 bands, k·p interpolation between the k-points): 5.4 min on 4 vCPUs (AMD EPYC).", "r²SCAN single point with independent-particle optics (32 atoms, 40 k-points, 1 k-point for the optics, 65 empty bands): 98 s on 4 vCPUs (AMD EPYC).", "Together these used 50 vCPU-minutes."]}}